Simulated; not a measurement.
{"formula": "Ni2P5O15", "space_group": "P2/c", "property": "relaxed structure and formation energy", "method": {"name": "r²SCAN+U (U = 2.4 eV on Ni)", "program": "dft", "known_error": "On oxides and halides with a U in our tests, it missed measured formation enthalpies by 0.03 eV per atom and volumes by 1% on average. Its competing phases and elements may have used any of our builds. Put on one zero, their energies agreed within 0.13 meV per atom in nine of ten, but about one magnetic run in fifty ended in another state."}, "notes": ["A learned potential took the relaxation's first steps, and DFT finished it. No distortion of lower symmetry was looked for, except any that an order of spins or orbitals brings, so the crystal may be unstable against one.", "The hull is built from a list of measured and predicted phases of these elements, in the same method. Most of those were relaxed by a learned potential and then loosely by DFT, which in a few left the potential's cell as it was.", "The energies of the metals with a U, and of O₂, F₂ and Cl₂, each have a shift that is fitted to measured formation enthalpies.", "The states at the Fermi level are averaged over about 0.1 eV.", "A label such as P1 counts that element's sites, in the structure's order.", "The formation energy is relative to Ni's fitted energy, black P (measured enthalpies usually start from red P or else from white P, which lies higher) and O₂'s fitted energy.", "r²SCAN+U can choose the wrong magnetic order, or give one to a crystal that really has none."], "caution": "Some of these results are doubtful; see the notes after them.", "structure": {"cell": {"a": 5.211, "b": 7.986, "c": 13.278, "beta": 106.89}, "sites": [["Ni", "4g", 0.0722, 0.2017, 0.4697], ["P", "2e", 0, 0.4263, 0.25], ["P", "4g", 0.357, 0.325, 0.894], ["P", "4g", 0.4888, 0.0148, 0.1404], ["O", "2f", 0.5, 0.0951, 0.25], ["O", "4g", 0.0705, 0.3341, 0.1641], ["O", "4g", 0.1602, 0.3024, 0.9542], ["O", "4g", 0.1953, 0.0127, 0.584], ["O", "4g", 0.2477, 0.4507, 0.7985], ["O", "4g", 0.3572, 0.1216, 0.4113], ["O", "4g", 0.3618, 0.1585, 0.8259], ["O", "4g", 0.3599, 0.3685, 0.5487]], "relaxed_in": "r²SCAN+U (U = 2.4 eV on Ni)", "before_relaxation": {"source": "a calculated one from the Alexandria database", "space_group": "P2/c", "cell": {"a": 5.262, "b": 8.15, "c": 13.569, "beta": 107.19}, "sites": [["Ni", "4g", 0.0704, 0.1991, 0.468], ["P", "2e", 0, 0.4291, 0.25], ["P", "4g", 0.3526, 0.3229, 0.8932], ["P", "4g", 0.493, 0.0132, 0.1414], ["O", "2f", 0.5, 0.0894, 0.25], ["O", "4g", 0.073, 0.3385, 0.166], ["O", "4g", 0.1563, 0.3018, 0.9524], ["O", "4g", 0.2011, 0.0119, 0.5829], ["O", "4g", 0.2466, 0.4478, 0.7993], ["O", "4g", 0.3468, 0.1198, 0.4056], ["O", "4g", 0.3599, 0.1597, 0.8255], ["O", "4g", 0.3647, 0.3654, 0.5476]]}}, "values": {"formation_energy_eV_per_atom": -2.101, "energy_above_hull_meV_per_atom": 70, "band_gap_eV": 0.0, "states_at_fermi_level_per_eV_per_atom": 0.34, "unenhanced_sommerfeld_coefficient_mJ_per_K2_per_mol_of_atoms": 0.8, "density_g_per_cm3": 3.22, "volume_Å3_per_atom": 12.02, "magnetic_order": "ferromagnetic", "kind_of_order_is_decided_in_this_method": true, "net_moment_μB_per_formula_unit": 5.0, "dimensions_of_bonding": 3, "is_polar": false, "nearest_neighbours_Å": {"P–O": 1.47, "Ni–O": 1.96}, "neighbours": {"Ni": "6 O at 1.96 to 2.19 Å [NiO₆ octahedron, uneven bonds, angles 73 to 98°]", "P1, P2 and P3": "4 O at 1.47 to 1.61 Å", "O1, O5 and O7": "2 P at 1.58 to 1.61 Å (130 to 140° apart)", "O2, O3, O6 and O8": "1 P at 1.47 to 1.49 Å and 1 Ni at 1.96 to 2.05 Å (P–O–Ni 125 to 163°)", "O4": "1 P at 1.51 Å and 2 Ni at 2.10 and 2.19 Å"}, "shortest_distances_of_other_pairs_Å": {"Ni–Ni": 3.46}, "lowest_mixture_of_other_formulas": [{"formula": "NiP2O6", "space_group": "C2/c", "share_of_atoms": 0.614, "formation_energy_eV_per_atom": -2.218, "structure_is_from": "our own calculations"}, {"formula": "NiP4O11", "space_group": "P2_1/c", "share_of_atoms": 0.364, "formation_energy_eV_per_atom": -2.228, "structure_is_from": "the Materials Project"}, {"formula": "O2", "share_of_atoms": 0.023}], "energy_above_that_mixture_meV_per_atom": 70}, "notes_on_the_results": {"notes": ["Through its 6 O, Ni shares an edge with 1 Ni, and corners with 6 P. Through their 4 O, P1 and P2 each share corners with 2 Ni and 2 P (P–O–P 130 to 140°). Through its 4 O, P3 shares corners with 3 Ni and 2 P (P–O–P 130 to 132°).", "No other structure of this formula was found to lie lower.", "Occupations of the d shells' natural orbitals, out of 1 for each spin, with U = 2.4 eV on Ni: Ni, majority 1.00 × 4, 0.99 and minority 1.00, 0.99, 0.85, 0.14, 0.12.", "The electrons with a U may settle in several states, and this is the lowest that a search found in this cell.", "Its Fermi level lies about 0.1 eV below a gap of about 3.7 eV, with 2 holes between them for every 44 atoms. A functional without exact exchange, or a high symmetry, can spread out a carrier that the real crystal traps.", "The crystal comes out as a metal with its U, which suits insulators: a U favours moments, and an order of charges or orbitals that would open a gap can be missed."]}, "run_times": {"relaxation_and_ground_state": ["The learned potential PET-OMat, first guess at the structure, which DFT may not use (44 atoms): 13 s on 4 vCPUs (AMD EPYC).", "r²SCAN+U single point, 27 runs: from 17 s (44 atoms, 12 k-points, spin-polarised, light settings) to 2.1 min (44 atoms, 168 k-points, spin-polarised) on 16 vCPUs (AMD EPYC), summing to 19 min.", "r²SCAN+U search for the lowest filling of the orbitals, 2 runs (44 atoms, 6 k-points, spin-polarised, light settings): 41 s to 13 min each on 4 vCPUs (AMD EPYC).", "r²SCAN+U relaxation, 2 runs (44 atoms, 72 k-points, spin-polarised): 1.8 min (9 steps) and 4.4 min (8 steps) on 16 vCPUs (AMD EPYC).", "r²SCAN+U single point with band energies, 2 runs (44 atoms, 168 k-points, spin-polarised): 69 s (bands at 5 k-points) and 2.8 min (bands at 155 k-points) on 16 vCPUs (AMD EPYC).", "Together these used 8.7 vCPU-hours."]}}